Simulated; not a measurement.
{"formula": "GaSiSe3", "space_group": "P-31m", "property": "band gap", "method": {"name": "HSE06, without phonons or spin–orbit coupling, but for the values that name the coupling", "program": "dft", "known_error": "In our tests on 150 semiconductors to which it gave 1 to 4 eV, HSE06 missed the measured gap by 0.3 eV on average, and was up to about 1 eV too narrow in ionic ones."}, "notes": ["HSE06's band edges were sought on its k-mesh, at points where the ground state's bands lie at or near their edges, and where its own levels pointed to a narrower gap. So a place that symmetry doesn't fix is usually taken from those bands, and is only rough.", "Coordinates of k are in the reciprocal axes of the conventional cell."], "values": {"band_gap_eV": 1.58, "gap_type": "indirect", "valence_top_at": "near k = (0.32, 0.2, 0.12)", "conduction_bottom_at": "Γ", "least_direct_gap_eV": 1.98, "least_direct_gap_at": "Γ", "band_gap_with_spin_orbit_eV": 1.57}, "structure": {"cell": {"a": 6.315, "c": 6.682}, "sites": [["Ga", "2c", "1/3", "2/3", 0], ["Si", "2e", 0, 0, 0.1688], ["Se", "6k", 0.3505, 0, 0.2493]], "relaxed_in": "r²SCAN+rVV10", "starting_structure": "a calculated one from the Alexandria database"}, "ground_state": {"method": "r²SCAN+rVV10", "program": "dft", "energy_above_hull_meV_per_atom": 58, "band_gap_eV": 1.17, "magnetic_order": "none"}, "notes_on_the_results": {"notes": ["The gap with spin–orbit coupling is HSE06's, less the 0.01 eV that the coupling takes from the gap in r²SCAN on this structure."]}, "run_times": {"this_property": ["HSE06 single point with band energies (10 atoms, 81 k-points, bands at 5 k-points): 30 s on 16 vCPUs (AMD EPYC).", "r²SCAN single point, 2 runs (10 atoms): 8 s (4×4×4 k-mesh) and 10 s (192 k-points) on 4 vCPUs (AMD EPYC).", "r²SCAN single point with band energies, 6 runs (10 atoms, 4×4×4 k-mesh): from 7 s (bands at 10 k-points) to 15 s (bands at 54 k-points) on 4 vCPUs (AMD EPYC), summing to 66 s.", "r²SCAN+SOC single point with band energies (10 atoms, 4×4×4 k-mesh, with a search for the band edges over many further k-points): 10 s on 16 vCPUs (AMD EPYC).", "Together these used 16 vCPU-minutes.", "Of these, the runs added for a study of the band edges with spin–orbit coupling (methods run: r²SCAN, r²SCAN+SOC) used 8.3 vCPU-minutes.", "A calculation may also rest on runs that weren't added for it."]}}